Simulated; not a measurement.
{"material": "ZnO with Mg on 25% of the cation sites, with the dopants in quasi-random arrangement 2, stress-free", "series": ["ZnO with 12 Mg on cation sites, in a cell of 48 formula units, stress-free: the dopants' arrangement changes", "ZnO with n Mg on cation sites, in a cell of 48 formula units, with the dopants in quasi-random arrangement 2, stress-free: the number n changes"], "method": "Plane-wave PAW DFT in our DFT code, with static nuclei, in a neutral periodic cell of 48 formula units, Zn36Mg12O48. Structures were searched with the learned potential PET-MAD, which also proposed the steps, and relaxed on r²SCAN+rVV10's forces at the k-point (¼, ¼, ¼). Values in r²SCAN, PBEsol and LDA are each relaxed again in that functional, on its own lattice, and HSE06's are single points on the r²SCAN+rVV10 structures. Energies, gaps and charges are taken on four k-points that include Γ, after a search for lower electronic states, which also tries spin in the main method, and in the others if the gap is narrow. A gap is between the last filled and the first empty level there, a defect's included. The smooth cutoff is centred at 570 eV, or 510 eV in HSE06. The cell's size and c/a are free, and it keeps its hexagonal shape. The cations are in one fixed quasi-random arrangement. Coordinations are Hoppe's effective ones, with their weighted bond lengths. The dopants' and vacancies' sites aren't searched again in the reversed state, so it can differ in energy. Uniform reversal is a climbing elastic band on which the columns of atoms along c are held in step. The atoms are otherwise free. A barrier is its top over the starting state. That top wasn't tested for a second unstable direction, so a lower way may lie beside it. The polarisation is half the charge that a reversal moves along c, by Berry phases. Those phases, and the images' and the reversed state's energies, are at (¼, ¼, ¼). The steepest slope is the field along c at which the band's own path would run downhill throughout. Nothing is relaxed in a field, so it only estimates the intrinsic coercive field. Real films switch by nuclei and moving walls, at lower fields. The free path holds no atoms, and its barrier depends on the cell's size. It was searched with PET-MAD, on which its way between the saddles rests. The other methods have only the saddle that is highest in the main one.", "known_errors": ["The checks against measurements give mean differences, for r²SCAN+rVV10 unless another method is named. Our marks were set beforehand. A value's is in brackets, and changes between compositions or stresses have to be within 50% of their size, with 80% going the right way.", "The polarisation, against the remanent one of AlScN, AlBN, AlYN, AlGdN, GaScN and ZnMgO films: 7% off on 15 values (mark 10%); the changes are 37% off; 6 of 6 go the right way. This met our marks.", "The steepest slope of a uniform reversal's energy against its polarisation, in stress-free cells, against alloy films' coercive fields: 4.0 times as large on 9 values (mark 50%). This missed our marks. In clamped AlScN it's 6 times. Films switch by nuclei and moving walls.", "That slope's relative changes, against those of coercive fields: the changes are 39% off; 12 of 14 go the right way. This met our marks.", "Barriers have no measured values. Other dopants weren't checked, nor the effects of vacancies.", "VASP's r²SCAN+rVV10 differs by 1% on 6 barriers (of 228 meV per formula unit on average).", "In undoped crystals, on 24 barriers (of 409 meV per formula unit on average), the differences from the RPA are 3% for r²SCAN+rVV10, 4% for r²SCAN, 8% for PBEsol, 4% for LDA and 2% for HSE06.", "The free path is searched twice, the second time harder, and the lower sound one is kept. ", "Our DFT code warns that the Berry phases' mesh is coarse, but 2×2×4 k-points changed 7 polarisations by 0.2% at most.", "Another quasi-random arrangement of the dopants changed 12 uniform barriers by 4% on average, and 19 meV per formula unit at most."], "starting_state": {"r²SCAN+rVV10": {"a_A": 3.235, "c_A": 5.169, "c_over_a": 1.598, "mean_u": 0.3821, "least_and_most_buckling_of_a_column_A": [0.6, 0.61], "volume_per_cation_site_A3": 23.42, "by_element": {"Zn": {"coordination": 4.0, "bond_A": 1.97, "bader_charge_e": 1.28}, "Mg": {"coordination": 4.0, "bond_A": 1.96, "bader_charge_e": 1.74}, "O": {"coordination": 4.0, "bond_A": 1.967, "bader_charge_e": -1.39}}}, "gap_eV": {"r²SCAN+rVV10": 1.82, "HSE06": 3.14}}, "uniform_reversal": {"by the layered hexagonal structure": {"motion": "Each buckled layer flattens, and buckles the other way.", "barrier_meV_per_formula_unit": {"r²SCAN+rVV10": 63.9, "r²SCAN": 73.5, "PBEsol": 74.2, "LDA": 72.2, "HSE06": 84.5}, "polarisation_uC_per_cm2": {"r²SCAN+rVV10": 83.3, "r²SCAN": 82.9, "PBEsol": 83.4, "LDA": 85.8}, "steepest_slope_as_a_field_there_and_back_MV_per_cm": {"r²SCAN+rVV10": [13.5, 13.4], "r²SCAN": [14.6, 14.6], "PBEsol": [14.3, 14.3], "LDA": [14.6, 14.6]}, "reversed_state's_energy_meV_per_formula_unit": {"r²SCAN+rVV10": 0.1, "r²SCAN": 0.1, "PBEsol": 0.1, "LDA": 0.1}, "r²SCAN+rVV10": {"anions'_mean_travel_against_the_cations_A": 1.218, "effective_charge_of_an_anion_over_that_travel_e": -2.0, "images": {"charge_switched_uC_per_cm2": [0.0, 6.5, 14.3, 24.5, 38.6, 57.2, 82.7, 109.5, 128.0, 142.0, 152.3, 160.2, 166.6], "energy_meV_per_formula_unit": [0.0, 6.1, 21.0, 39.7, 56.7, 63.9, 60.0, 64.0, 56.9, 40.0, 21.1, 6.2, 0.1], "largest_force_left_eV_per_A": 0.04}}, "top": {"r²SCAN+rVV10": {"a_A": 3.4, "c_A": 4.49, "c_over_a": 1.32, "mean_u": 0.5329, "least_and_most_buckling_of_a_column_A": [-0.15, -0.15], "volume_per_cation_site_A3": 22.48, "by_element": {"Zn": {"coordination": 4.2, "bond_A": 2.004, "bader_charge_e": 1.3}, "Mg": {"coordination": 4.5, "bond_A": 2.014, "bader_charge_e": 1.74}, "O": {"coordination": 4.3, "bond_A": 2.007, "bader_charge_e": -1.41}}}, "gap_eV": {"r²SCAN+rVV10": 1.93, "HSE06": 3.21}}}}, "lowest_free_path_found": {"search": "PET-MAD relaxed 10 paths, towards 1 reversed state. The one that was kept, by its r²SCAN+rVV10 top, began as the route by the layered hexagonal structure, taken by single columns. It has 17 high summits in PET-MAD, of which r²SCAN+rVV10 refined 1.", "barrier_meV_per_formula_unit": {"r²SCAN+rVV10": 61.5, "r²SCAN": 57.1, "PBEsol": 55.3, "LDA": 61.7, "HSE06": 51.9}, "r²SCAN+rVV10": {"barrier_eV_per_cell": 2.95, "barrier_over_the_lowest_uniform_one": 0.96, "columns_at_the_top": {"under a fifth of the way": 16, "on their way": 1, "over four fifths of the way": 7}}, "top": {"r²SCAN+rVV10": {"a_A": 3.261, "c_A": 5.184, "c_over_a": 1.59, "mean_u": 0.4582, "least_and_most_buckling_of_a_column_A": [-0.62, 0.62], "volume_per_cation_site_A3": 23.87, "by_element": {"Zn": {"coordination": 3.9, "bond_A": 1.966, "bader_charge_e": 1.28}, "Mg": {"coordination": 4.0, "bond_A": 1.958, "bader_charge_e": 1.74}, "O": {"coordination": 3.9, "bond_A": 1.964, "bader_charge_e": -1.4}}}, "gap_eV": {"r²SCAN+rVV10": 1.82, "HSE06": 3.15}}}, "changes": {"from": "ZnO with Mg on 25% of the cation sites, stress-free", "the barrier to uniform reversal by the layered hexagonal structure, in meV per formula unit": {"r²SCAN+rVV10": 0.0, "r²SCAN": 0.0, "PBEsol": 0.0, "LDA": 0.1, "HSE06": 0.1, "methods_agree_on_the_sign": "too close to tell"}, "the barrier on the lowest free path found, in meV per formula unit": {"r²SCAN+rVV10": -0.3, "r²SCAN": -0.6, "PBEsol": -0.7, "LDA": -0.8, "HSE06": -1.1, "methods_agree_on_the_sign": "too close to tell"}, "the polarisation that reverses by the layered hexagonal structure, in μC/cm²": {"r²SCAN+rVV10": 0.0, "r²SCAN": 0.0, "PBEsol": 0.0, "LDA": -0.1, "methods_agree_on_the_sign": "too close to tell"}}, "r²SCAN+rVV10_structure_at_the_top_by_the_layered_hexagonal_structure": {"cell_A": [[10.201, 0.0, 0.0], [0.0, 11.779, 0.0], [0.0, 0.0, 8.98]], "fractional_positions": {"Zn": "0.9979 0.9988 0.9633; 0.1671 0.2505 0.9598; 0.0009 0.1668 0.2130; 0.1669 0.4156 0.2095; 0.0018 0.0003 0.4616; 0.1673 0.2513 0.4655; 0.0004 0.1667 0.7120; 0.1662 0.4192 0.7154; 0.1664 0.7504 0.9602; 0.9997 0.6681 0.2120; 0.1655 0.9170 0.2116; 0.0000 0.4996 0.4563; 0.1663 0.7502 0.4649; 0.0004 0.6659 0.7128; 0.1661 0.9175 0.7127; 0.3322 0.1667 0.2125; 0.5012 0.2481 0.4564; 0.3348 0.1691 0.7118; 0.4980 0.4150 0.7053; 0.3318 0.6687 0.2122; 0.5007 0.9177 0.2063; 0.3306 0.5018 0.4573; 0.3349 0.6659 0.7116; 0.6693 0.9978 0.9597; 0.8349 0.2499 0.9609; 0.6675 0.1646 0.2049; 0.8310 0.4153 0.2131; 0.6621 0.0010 0.4648; 0.8320 0.2483 0.4639; 0.8353 0.4159 0.7114; 0.6648 0.4957 0.9592; 0.8360 0.7519 0.9612; 0.6699 0.6648 0.2043; 0.6689 0.5021 0.4655; 0.8318 0.7466 0.4633; 0.8334 0.9165 0.7037", "Mg": "0.9989 0.4995 0.9685; 0.3311 0.0020 0.9610; 0.4985 0.2526 0.9684; 0.5015 0.4182 0.2192; 0.3343 0.0001 0.4637; 0.3340 0.5005 0.9677; 0.4990 0.7495 0.9625; 0.5023 0.7504 0.4617; 0.5005 0.9161 0.7172; 0.6666 0.1671 0.7198; 0.8327 0.9166 0.2217; 0.6676 0.6650 0.7196", "O": "0.0006 0.0006 0.2290; 0.1666 0.2506 0.2330; 0.0002 0.1667 0.4787; 0.1661 0.4189 0.4807; 0.9980 0.9995 0.7288; 0.1669 0.2510 0.7250; 0.0009 0.1663 0.9791; 0.1667 0.4161 0.9772; 0.9997 0.4996 0.2192; 0.1657 0.7512 0.2321; 0.9999 0.6647 0.4784; 0.1675 0.9173 0.4798; 0.9990 0.5006 0.7388; 0.1675 0.7497 0.7256; 0.0006 0.6674 0.9792; 0.1662 0.9170 0.9773; 0.3342 0.9989 0.2292; 0.5021 0.2489 0.2194; 0.3351 0.1672 0.4765; 0.4980 0.4160 0.4662; 0.3331 0.0019 0.7287; 0.4994 0.2519 0.7383; 0.3320 0.1671 0.9806; 0.4999 0.4182 0.9912; 0.3321 0.5010 0.2217; 0.5035 0.7505 0.2261; 0.3352 0.6669 0.4762; 0.4984 0.9156 0.4874; 0.3351 0.4998 0.7362; 0.5001 0.7492 0.7312; 0.3324 0.6680 0.9805; 0.4987 0.9173 0.9691; 0.6643 0.0007 0.2303; 0.8317 0.2480 0.2300; 0.6649 0.1673 0.4897; 0.8354 0.4160 0.4767; 0.6690 0.9987 0.7270; 0.8348 0.2501 0.7277; 0.6667 0.1658 0.9680; 0.8317 0.4155 0.9806; 0.6680 0.5019 0.2331; 0.8322 0.7486 0.2299; 0.6658 0.6669 0.4903; 0.8325 0.9164 0.4664; 0.6655 0.4963 0.7242; 0.8350 0.7517 0.7274; 0.6677 0.6653 0.9666; 0.8330 0.9162 0.9919"}}, "run_times": ["one route's r²SCAN+rVV10 relaxations and elastic bands in our DFT code, with starts and steps from PET-MAD (96 atoms): 252 s on 16 vCPUs (AMD EPYC).", "a search for paths with PET-MAD, and its r²SCAN+rVV10 saddles in our DFT code, 2 runs (96 atoms): 2,804 to 4,207 s each on 16 vCPUs (Intel Xeon).", "r²SCAN+rVV10 single points in our DFT code, with a search for lower electronic states and Bader charges (96 atoms): 766 s on 8 vCPUs (AMD EPYC).", "the phases, bands and saddle relaxed again in r²SCAN, in our DFT code, with steps from PET-MAD (96 atoms): 576 s on 8 vCPUs (Intel Xeon).", "r²SCAN single points in our DFT code, with a search for lower electronic states (96 atoms): 112 s on 8 vCPUs (AMD EPYC).", "the phases, bands and saddle relaxed again in PBEsol, in our DFT code, with steps from PET-MAD (96 atoms): 829 s on 8 vCPUs (Intel Xeon).", "PBEsol single points in our DFT code, with a search for lower electronic states (96 atoms): 85 s on 8 vCPUs (AMD EPYC).", "the phases, bands and saddle relaxed again in LDA, in our DFT code, with steps from PET-MAD (96 atoms): 796 s on 8 vCPUs (Intel Xeon).", "LDA single points in our DFT code, with a search for lower electronic states (96 atoms): 173 s on 8 vCPUs (AMD EPYC).", "HSE06 single points in our DFT code, with a search for lower electronic states (96 atoms): 41 s on one H100.", "r²SCAN+rVV10 single points in our DFT code, with a search for lower electronic states and Berry phases (96 atoms): 77 s on 16 vCPUs (AMD EPYC).", "r²SCAN single points in our DFT code, with a search for lower electronic states and Berry phases (96 atoms): 190 s on 8 vCPUs (Intel Xeon).", "PBEsol single points in our DFT code, with a search for lower electronic states and Berry phases (96 atoms): 198 s on 8 vCPUs (Intel Xeon).", "LDA single points in our DFT code, with a search for lower electronic states and Berry phases (96 atoms): 303 s on 8 vCPUs (Intel Xeon)."]}